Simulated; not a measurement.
{"formula": "Sn4Te3S", "space_group": "Pmn2_1", "property": "band gap", "method": {"name": "HSE06, without phonons or spin–orbit coupling, but for the values that name the coupling", "program": "dft", "known_error": "In our tests on 27 semiconductors to which it gave under 1 eV, HSE06 missed the measured gap by 0.2 eV on average."}, "notes": ["HSE06's band edges were sought on its k-mesh, at points where the ground state's bands lie at or near their edges, and where its own levels pointed to a narrower gap. So a place that symmetry doesn't fix is usually taken from those bands, and is only rough.", "The change that spin–orbit coupling makes to the gap is from HSE06 made self-consistent with it.", "In our tests on 16 gaps under 4 eV, HSE06 with the coupling was 0.2 eV narrower than measured on average, and it can be 1 eV narrower in an ionic crystal.", "Coordinates of k are in the reciprocal axes of the conventional cell.", "The remaining notes are on the crystal's structure and ground state.", "The ground state's two gaps alone don't show whether spin–orbit coupling has inverted the bands."], "caution": "Some of these results are doubtful; see the notes after them.", "structure": {"cell": {"a": 12.424, "b": 6.296, "c": 6.294}, "sites": [["Sn", "2a", 0, 0.2056, 0], ["Sn", "2a", 0, 0.7651, 0.4508], ["Sn", "4b", 0.2412, 0.7493, 0.9994], ["Te", "2a", 0, 0.2493, 0.5093], ["Te", "4b", 0.2498, 0.7504, 0.507], ["S", "2a", 0, 0.7854, 0.03]], "relaxed_in": "r²SCAN+rVV10", "starting_structure": "a calculated one from the Alexandria database"}, "values": {"band_gap_eV": 0.29, "gap_type": "direct", "valence_top_at": "near k = (0, 0.48, 0.43)", "conduction_bottom_at": "near k = (0, 0.48, 0.43)", "least_direct_gap_eV": 0.29, "band_gap_with_spin_orbit_eV": 0.19, "least_direct_gap_with_spin_orbit_eV": 0.19}, "ground_state": {"method": "r²SCAN+rVV10", "program": "dft", "energy_above_hull_meV_per_atom": 48, "band_gap_eV": 0.19, "band_gap_with_spin_orbit_eV": 0.1, "magnetic_order": "none"}, "notes_on_the_results": {"notes": ["In so narrow a gap the coupling may have inverted the bands, which this calculation doesn't check.", "The remaining notes are on the crystal's structure and ground state.", "Another structure of this formula, one from Alexandria in space group R-3m, lies 10 meV per atom below the crystal."]}, "run_times": {"this_property": ["HSE06 single point with band energies, 6 runs (16 atoms): from 35 s (54 k-points, bands at 4 k-points) to 87 s (54 k-points, bands at 17 k-points) on 32 vCPUs (AMD EPYC), summing to 5.7 min.", "HSE06 single point with band energies, 4 runs (16 atoms, 8 k-points): from 26 s (bands at 3 k-points) to 56 s (bands at 10 k-points) on 16 vCPUs (AMD EPYC), summing to 3.0 min.", "HSE06+SOC single point with band energies, 5 runs (16 atoms, 24 k-points): from 15 min (bands at 3 k-points) to 39 min (bands at 15 k-points) on 8 vCPUs, summing to 2.2 h.", "Together these used 22 vCPU-hours."]}}